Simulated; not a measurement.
{"formula": "CuZrVS4", "space_group": "Imma", "property": "plasma frequency and Fermi velocity", "method": {"name": "r²SCAN", "program": "The DFT code and BoltzTraP2 26.3.1", "known_error": "In our tests on 28 metals, its plasma frequencies missed the measured ones by 13% in the median and were mostly too high, most of all in the magnets Fe and FeSn, at 1.7 and 2.6 times the measured."}, "notes": ["BoltzTraP2 interpolated the bands from 343 irreducible k-points. The sums over the Fermi surface are at 300 K, without spin–orbit coupling. The plasma frequency is Drude's, unscreened. All electrons are taken to have one mean free path λ, which isn't calculated. Correlations that make electrons heavier are left out.", "These are the figures of the magnetic order that is given, and can change much with that order.", "The remaining notes are on the crystal's structure and ground state.", "Without a U, r²SCAN can turn an insulating sulfide or selenide with moments into a metal, as r²SCAN did GaV₄S₈ in our tests, though most such metals had no gap in HSE06 either.", "r²SCAN can give a metal moments that are too large, or that the real one lacks, and can choose the wrong order."], "values": {"plasma_frequency_eV": 1.14, "rms_fermi_velocity_1e5_m_per_s": 1.84, "resistivity_times_mean_free_path_1e-16_ohm_m2": 79.0, "lowest_plasma_frequency_eV": 1.0, "highest_plasma_frequency_eV": 1.24, "resistivity_times_mean_free_path_along_best_axis_1e-16_ohm_m2": 63.9, "resistivity_times_mean_free_path_along_worst_axis_1e-16_ohm_m2": 103, "spin_polarisation_of_current_percent": 99}, "structure": {"cell": {"a": 7.256, "b": 7.287, "c": 9.975}, "sites": [["Cu", "4e", 0, 0.25, 0.633], ["Zr", "4a", 0, 0, 0], ["V", "4c", 0.25, 0.25, 0.25], ["S", "8h", 0, 0.0215, 0.2549], ["S", "8i", 0.2476, 0.25, 0.0042]], "relaxed_in": "r²SCAN", "starting_structure": "a calculated one from the Alexandria database"}, "ground_state": {"method": "r²SCAN", "program": "dft", "energy_above_hull_meV_per_atom": 8, "magnetic_order": "ferromagnetic"}, "notes_on_the_results": {"notes": ["The plasma frequency is 1.24 eV along a, 1.16 along c and 1.00 along b, with a root mean square of 1.14.", "The resistivity times λ is 63.9 × 10⁻¹⁶ Ω m² along a, 79.3 along c and 103 along b, with a harmonic mean of 79.0.", "The mean plasma frequency is 1.14 eV for the majority spin and 0.07 eV for the minority spin, which add in squares. In these sums the two spins have 0.27 and 0.00 states per eV and atom. With one relaxation time, the current's spin polarisation is 99%, in favour of the majority spin."]}, "run_times": {"this_property": ["r²SCAN single point with band energies, 5 runs (14 atoms, 384 k-points, spin-polarised): from 29 s (bands at 58 k-points) to 73 s (bands at 320 k-points) on 16 vCPUs (AMD EPYC), summing to 4.6 min.", "BoltzTraP2, band interpolation and Boltzmann transport, 3 runs (14 atoms, 12 bands): from 3 s (58 irreducible k-points) to 4 s (125 irreducible k-points) on 4 vCPUs (AMD EPYC), summing to 10 s.", "Together these used 74 vCPU-minutes."]}}